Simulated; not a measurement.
{"material": "amorphous Si₂₁In₁₁Te₆₈", "family": "selector and phase-change alloys", "design": {"base": "Te", "second": "Si", "second_percent": 21, "third": "In", "third_percent": 11, "fourth": null, "fourth_percent": 0}, "nominal_atomic_percent": {"In": 11.0, "Si": 21.0, "Te": 68.0}, "method": "One cell of this glass, which learned potentials quenched from the melt and DFT then relaxed. One cell's values scatter about the glass's. The melts were cooled under a load, which was chosen to bring six trial glasses near their measured densities. So fast a quench leaves more disorder than a real glass has, and the composition may really crystallise or unmix. VASP then calculated the cells in r²SCAN+rVV10 at one k-point, without spin. A cell counts as relaxed if no force is over 0.15 eV/Å. A learned potential proposes how the ions follow a strain or a field, and directions in which it slides are pinned. That can leave one cell's modulus a fifth too high. The moduli are Voigt's averages, an upper bound. Neighbours are counted within 0.4 Å of the sum of their covalent radii but not across four-membered rings, and their means are over the atoms. The mean bond length averages each kind of bond's median. The formation energy is from the elements' crystals and molecules, whose runs had their own cutoff and k-meshes, with no correction. The electrons' responses are plain r²SCAN's. The spectrum is of independent electrons on a finer mesh, with the empty bands raised by HSE06's shift. Tauc's line is fitted where α is 100,000 to 400,000 per cm. The index is at 1550 nm, from that spectrum alone. The index leaves out the defects' absorption, below the Tauc gap or under 0.25 eV in r²SCAN. A nearly gapless cell's index can be a fifth from the others'.", "check_against_measurements": {"summary": "Against measurements on chalcogenide films and glasses, this method's mean error, and its root-mean-square error in a change, were: density 3% low and 4% (32 cases, and 1 with no value); Young's modulus 14% low and 20% (32 cases); index 7% high and 11% (18 cases); dielectric constant κ 4% high and 24% (8 cases, and 2 with no value); Tauc gap 22% low and 29% (27 cases). Over amorphous materials of all sorts, they were 1% high and 2% for 50 bond lengths, and 1% high and 13% for 53 coordination numbers. Between like materials the Tauc gap did no better than predicting no change. There were too few cases to judge dielectric constant κ. No formation energy or thermal conductivity was compared.", "properties": {"density": {"bar": "met", "least_change_taken_as_resolved": "10%"}, "Young's modulus": {"bar": "missed, with an error in a change of 20%, against a bar of 13% and 44% for predicting no change", "least_change_taken_as_resolved": "22%"}, "refractive index": {"bar": "missed, with an error in a change of 11%, against a bar of 3.5% and 22% for predicting no change", "least_change_taken_as_resolved": "13%"}, "mean bond length": {"bar": "missed, with an error in a change of 2.7% among films, against a bar of 2% and 22% for predicting no change", "least_change_taken_as_resolved": "4%"}, "mean coordination number": {"bar": "missed, with an error in a change of 13% (15% among films), against a bar of 10% and 69% for predicting no change", "least_change_taken_as_resolved": "17%"}}, "failed": {"Tauc gap, between like materials": "an error in a change of 29%, against a bar of 9% and 24% for predicting no change"}}, "atoms_in_the_cell": {"In": 10, "Si": 21, "Te": 67}, "density_g_per_cm3": 4.821, "youngs_modulus_gpa": 17.674, "mean_coordination": 2.776, "mean_bond_length_angstrom": 2.648, "formation_energy_ev_per_atom": -0.06, "bulk_modulus_gpa": 13.364, "shear_modulus_gpa": 6.906, "failures": [], "structure_from_the_learned_potential": {"cubic_cell_side_angstrom": 15.13, "positions_angstrom": {"In": [[8.912, 13.492, 12.093], [14.96, 13.838, 10.081], [8.293, 11.467, 8.214], [14.998, 13.612, 14.448], [3.243, 0.411, 8.649], [0.271, 10.094, 12.164], [5.09, 10.212, 6.121], [4.968, 14.084, 13.955], [2.562, 1.21, 12.562], [10.965, 11.683, 5.155]], "Si": [[14.591, 13.127, 3.208], [13.661, 6.496, 4.384], [4.989, 10.736, 2.469], [12.141, 3.957, 11.751], [13.481, 13.312, 6.888], [11.866, 2.534, 3.861], [14.681, 5.551, 10.551], [9.258, 9.23, 14.396], [4.2, 3.74, 14.96], [4.17, 6.507, 12.22], [14.944, 4.482, 4.066], [3.058, 9.434, 14.104], [8.446, 11.451, 14.766], [1.677, 7.242, 5.194], [0.64, 12.943, 6.632], [8.599, 9.416, 2.822], [10.692, 7.602, 12.116], [5.534, 3.236, 2.979], [8.227, 1.984, 4.324], [14.579, 1.609, 1.397], [6.476, 1.739, 1.375]], "Te": [[11.748, 8.845, 14.075], [12.869, 4.302, 9.343], [10.023, 5.168, 12.398], [3.296, 8.193, 6.829], [1.935, 15.045, 6.249], [12.957, 15.079, 8.523], [2.766, 4.606, 13.107], [10.207, 12.454, 9.931], [8.894, 1.292, 11.553], [8.936, 6.716, 8.589], [13.766, 11.97, 1.157], [3.358, 11.355, 0.674], [3.124, 10.391, 11.731], [9.335, 8.982, 7.04], [8.834, 1.214, 2.01], [1.997, 4.723, 5.325], [0.781, 8.435, 14.364], [10.162, 13.239, 14.611], [6.151, 6.709, 8.788], [5.024, 8.29, 2.82], [11.164, 4.609, 2.675], [4.472, 2.949, 8.561], [1.0, 1.344, 10.278], [12.543, 11.029, 7.332], [6.117, 5.304, 11.164], [7.205, 8.527, 4.857], [6.614, 3.146, 14.397], [8.429, 0.633, 8.877], [8.385, 7.645, 1.047], [2.898, 1.664, 0.158], [1.757, 5.017, 9.526], [4.209, 1.904, 4.603], [7.397, 4.358, 4.212], [11.661, 1.498, 12.367], [7.214, 2.964, 8.139], [11.705, 8.35, 9.918], [8.452, 12.655, 5.673], [14.501, 1.228, 14.005], [2.333, 13.484, 13.032], [12.609, 14.056, 4.582], [5.48, 14.535, 1.479], [5.643, 10.898, 8.751], [6.627, 11.882, 12.977], [4.061, 4.981, 1.985], [11.016, 9.876, 3.013], [13.931, 2.553, 5.294], [14.112, 5.003, 12.959], [4.935, 13.843, 10.078], [13.982, 7.906, 2.325], [10.295, 1.786, 5.71], [13.675, 12.332, 12.145], [14.617, 7.728, 6.328], [1.006, 15.057, 2.558], [14.467, 8.158, 10.15], [6.447, 0.334, 5.17], [12.14, 1.156, 1.735], [2.77, 7.663, 10.457], [8.384, 8.621, 12.113], [4.997, 7.849, 14.191], [7.478, 11.647, 2.064], [11.272, 6.084, 4.987], [1.316, 11.826, 8.766], [1.634, 8.042, 2.762], [0.105, 4.035, 1.583], [4.491, 12.252, 4.369], [5.365, 0.883, 11.869], [0.681, 11.445, 4.588]]}}, "structure_relaxed_by_dft": {"cubic_cell_side_angstrom": 15.245, "positions_angstrom": {"In": [[9.02, 13.623, 12.197], [15.119, 13.915, 10.131], [8.341, 11.6, 8.279], [15.13, 13.777, 14.552], [3.379, 0.259, 8.655], [0.193, 10.206, 12.293], [5.171, 10.311, 6.142], [5.042, 14.175, 14.056], [2.698, 1.204, 12.601], [10.97, 11.868, 5.178]], "Si": [[14.639, 13.241, 3.234], [13.813, 6.558, 4.503], [5.033, 10.765, 2.459], [12.208, 3.999, 11.909], [13.596, 13.399, 6.916], [11.894, 2.614, 3.986], [14.767, 5.632, 10.66], [9.351, 9.329, 14.514], [4.221, 3.736, 14.991], [4.183, 6.566, 12.262], [15.002, 4.511, 4.182], [3.063, 9.536, 14.181], [8.517, 11.548, 14.911], [1.773, 7.297, 5.229], [0.632, 12.967, 6.646], [8.674, 9.524, 2.845], [10.817, 7.643, 12.183], [5.518, 3.289, 2.938], [8.193, 2.022, 4.396], [14.638, 1.623, 1.518], [6.508, 1.758, 1.375]], "Te": [[11.837, 8.856, 14.175], [12.943, 4.348, 9.499], [10.079, 5.223, 12.463], [3.471, 8.176, 6.831], [2.112, 14.944, 6.235], [13.136, 15.192, 8.556], [2.798, 4.619, 13.135], [10.287, 12.601, 9.978], [9.048, 1.32, 11.654], [8.997, 6.808, 8.555], [13.838, 12.131, 1.153], [3.422, 11.434, 0.653], [3.05, 10.457, 11.796], [9.398, 9.121, 7.063], [8.872, 1.324, 2.071], [1.995, 4.769, 5.349], [0.753, 8.63, 14.54], [10.207, 13.363, 14.758], [6.238, 6.495, 8.696], [5.124, 8.326, 2.81], [11.279, 4.727, 2.81], [4.582, 2.803, 8.782], [1.123, 1.271, 10.305], [12.55, 11.142, 7.371], [6.155, 5.389, 11.219], [7.27, 8.582, 4.881], [6.632, 3.089, 14.463], [8.569, 0.553, 8.988], [8.502, 7.738, 1.066], [2.847, 1.711, 0.103], [1.711, 5.072, 9.623], [4.165, 2.034, 4.609], [7.375, 4.409, 4.23], [11.796, 1.537, 12.595], [7.276, 2.811, 8.133], [11.827, 8.411, 9.995], [8.469, 12.876, 5.763], [14.587, 1.304, 14.227], [2.352, 13.587, 13.146], [12.678, 14.2, 4.645], [5.557, 14.642, 1.479], [5.719, 10.862, 8.803], [6.739, 11.969, 13.089], [4.093, 5.047, 1.866], [11.085, 10.037, 3.041], [13.984, 2.586, 5.419], [14.152, 5.129, 13.081], [5.062, 13.84, 10.173], [14.178, 7.851, 2.385], [10.282, 1.85, 5.801], [13.769, 12.494, 12.242], [14.849, 7.824, 6.394], [0.958, 15.146, 2.61], [14.608, 8.246, 10.26], [6.344, 0.334, 5.022], [12.184, 1.24, 1.842], [2.709, 7.713, 10.533], [8.517, 8.694, 12.204], [5.015, 7.947, 14.218], [7.521, 11.721, 2.087], [11.399, 6.259, 5.09], [1.245, 11.816, 8.786], [1.726, 8.129, 2.822], [0.101, 4.028, 1.704], [4.428, 12.279, 4.347], [5.46, 0.809, 11.916], [0.574, 11.488, 4.583]]}}, "run_times": ["melt and quench on a learned NEP in LAMMPS, and an anneal on PET-MAD-S 1.6, 6 runs (98 to 102 atoms): 953 to 1,096 s each on 4 vCPUs (AMD EPYC).", "r²SCAN+rVV10 relaxation in VASP, 6 runs (98 to 102 atoms): 363 to 2,284 s each on 16 vCPUs (AMD EPYC, Intel Xeon).", "r²SCAN response to a field in VASP, 2 runs (98 to 102 atoms): 2,643 to 2,650 s each on 16 vCPUs (AMD EPYC).", "r²SCAN+rVV10 force constants in VASP, 2 runs (98 to 102 atoms): 489 to 861 s each on 16 vCPUs (AMD EPYC, Intel Xeon).", "r²SCAN+rVV10 elastic constants in VASP, 6 runs (98 to 102 atoms): 764 to 1,340 s each on 16 vCPUs (AMD EPYC, Intel Xeon).", "HSE06 levels in VASP, 4 runs (98 to 102 atoms): 153 to 219 s each on 16 vCPUs (AMD EPYC, Intel Xeon).", "r²SCAN optical spectrum in VASP, 4 runs (98 to 102 atoms): 704 to 1,089 s each on 16 vCPUs (AMD EPYC, Intel Xeon).", "r²SCAN response to a field in VASP, with no result, 2 runs: 97 to 189 s each on 16 vCPUs (AMD EPYC)."]}